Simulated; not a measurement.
{"formula": "OsAs2", "space_group": "Pnnm", "property": "relaxed structure and ground state", "method": {"name": "r²SCAN+D4", "program": "dft", "in_general": "The crystal is relaxed with density functional theory in a plane-wave PAW code, using r²SCAN+D4, with spin. That is r²SCAN, a meta-GGA functional, with the D4 correction for dispersion forces. DFT starts from a learned potential's guess (PET-MAD or PET-OMat) where that lies near the starting structure, and from the starting structure too where the guess goes far. A few collinear magnetic orders are tried wherever a moment survives, and the relaxation keeps the starting symmetry unless such an order lowers it. All this is at 0 K, for perfectly ordered crystals, without zero-point energy, spin–orbit coupling or a Hubbard U. D4 adds an attraction between pairs of atoms, whose strength goes by their elements, their numbers of neighbours and their estimated charges, and a term for triples. For many elements the pairs' strength can change abruptly with the number of neighbours, which put steps of up to 40 meV per atom in the energies of their measured crystals as we scaled the cells. Such steps turned up with Be, Na, Mg, K, Ca, Cr, Mn, Fe, Co, Ni, Rb, Sr, Tc, Ru, Pd, In, Sn, Cs, Ba, Eu, Re, Os, Tl and Pb, though seldom with some of them. Smaller ones, of up to about 7 meV per atom, also turned up with some of the other elements, most often Mo and W."}, "notes": ["The dispersion term of r²SCAN+D4 can change abruptly with an atom's number of neighbours. As we scaled measured crystals' cells, this put steps of up to 13 meV per atom in the energies of some with Os. We didn't check this crystal or its elements' references for such a step. One could make its cell and energy wrong."], "structure": {"cell": {"a": 5.408, "b": 6.193, "c": 3.028}, "sites": [["Os", "2a", 0, 0, 0], ["As", "4g", 0.1706, 0.3664, 0]], "relaxed_in": "r²SCAN+D4", "starting_structure": "a measured one from the Crystallography Open Database", "before_relaxation": {"space_group": "Pnnm", "cell": {"a": 5.412, "b": 6.19, "c": 3.013}, "sites": [["Os", "2a", 0, 0, 0], ["As", "4g", 0.1701, 0.3671, 0]]}}, "values": {"volume_Å3_per_atom": 16.9, "density_g_per_cm3": 11.14, "formation_energy_eV_per_atom": -0.31, "band_gap_eV": 0.81, "least_direct_gap_eV": 1.08, "magnetic_order": "none"}, "measured": ["Measured at an unlisted temperature: a = 5.412 Å, b = 6.190 Å and c = 3.013 Å (Acta Chemica Scandinavica A 31, 253, 1977; COD 9009917). The relaxed volume is 0.5% larger. In the measured cell, the relaxed fractional coordinates put every atom within 0.01 Å of its measured place."], "notes_on_the_results": {"notes": ["Relaxed OsAs₂: space group Pnnm, 6 atoms in the primitive cell, 16.90 Å³ per atom, 11.14 g/cm³", "Neighbours: Os has 6 As (2 at 2.45 and 4 at 2.48 Å) and 2 Os at 3.03 Å [OsAs₆ octahedron, angles 75 to 105°]. As has 3 Os (1 at 2.45 and 2 at 2.48 Å) and 1 As at 2.48 Å.", "Formation energy: −0.310 eV per atom, from hcp Os (space group P6_3/mmc) and grey As (space group R-3m).", "Magnetism: no moments survive from a start with parallel spins.", "Band gap (r²SCAN+D4): 0.81 eV, indirect, from a point near k = (0, 0.39, 0.19) to a point near k = (0, 0, 0.2). The least direct gap is 1.08 eV, at a point near k = (0.01, 0.26, 0.22). Here k is in the reciprocal axes of the conventional cell."]}, "run_times": {"this_calculation": ["The learned potential PET-MAD, first guess at the structure, which DFT may not use (6 atoms): 12 s on 4 vCPUs (AMD EPYC).", "r²SCAN+D4 single point, 3 runs (6 atoms): from 5 s (90 k-points, spin-polarised) to 6 s (384 k-points) on 4 vCPUs (AMD EPYC), summing to 16 s.", "r²SCAN+D4 relaxation (6 atoms, 168 k-points, 7 steps): 7 s on 4 vCPUs (AMD EPYC).", "r²SCAN+D4 single point with band energies, 3 runs (6 atoms, 224 k-points): from 5 s (bands at 32 k-points) to 8 s (bands at 228 k-points) on 4 vCPUs (AMD EPYC), summing to 19 s.", "Together these used 3.6 vCPU-minutes."]}}